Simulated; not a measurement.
{"formula": "CsPbAsO4", "space_group": "P2_1/m", "property": "effective masses", "method": {"name": "r²SCAN without spin–orbit coupling or phonons, as the bare bands' conductivity masses, averaged over each edge's carriers at 300 K", "program": "The DFT code and BoltzTraP2 26.3.1"}, "notes": ["A carrier's mass is the harmonic mean over directions.", "The distance to the next band is the least at one k-point, among the states within 0.1 eV of the edge.", "Spin–orbit coupling on its heavy atoms can change the masses markedly.", "Coordinates of k are in the reciprocal axes of the conventional cell.", "The remaining notes are on the crystal's structure and ground state.", "The gap in r²SCAN is typically 20 to 30% too narrow, by our tests.", "With spin–orbit coupling a gap in r²SCAN is usually too narrow, so it needn't be nearer the real one than the gap without."], "caution": "Some of these results are doubtful; see the notes after them.", "structure": {"cell": {"a": 6.554, "b": 6.004, "c": 8.106, "beta": 111.72}, "sites": [["Cs", "2e", 0.1963, 0.25, 0.4604], ["Pb", "2e", 0.2837, 0.25, 0.9967], ["As", "2e", 0.7668, 0.25, 0.8188], ["O", "2e", 0.9143, 0.25, 0.6882], ["O", "2e", 0.9483, 0.25, 0.0346], ["O", "4f", 0.3977, 0.5214, 0.2165]], "relaxed_in": "r²SCAN", "starting_structure": "a calculated one from the Alexandria database"}, "values": {"electron_mass_mₑ": 0.87, "electron_masses_by_direction_mₑ": {"at 2° from a": 0.51, "along b": 0.83, "at 2° from the normal to the ab plane": 3.2}, "electron_density_of_states_mass_mₑ": 1.6, "effective_density_of_conduction_states_at_300_K_per_cm3": 5.2e+19, "conduction_bottom_at": "near k = (0.49, 0.4, −0.49)", "distance_to_the_next_conduction_band_eV": 0.0, "hole_mass_mₑ": 3.5, "hole_masses_by_direction_mₑ": {"along a": 2.3, "along b": 2.7, "normal to the ab plane": 20}, "hole_density_of_states_mass_mₑ": 5.6, "effective_density_of_valence_states_at_300_K_per_cm3": 3.3e+20, "valence_top_at": "near k = (0.5, 0.31, 0)", "distance_to_the_next_valence_band_eV": 0.02}, "ground_state": {"method": "r²SCAN", "program": "dft", "energy_above_hull_meV_per_atom": 18, "magnetic_order": "none"}, "notes_on_the_results": {"notes": ["A check of the slopes at some points suggests that the interpolation makes the holes about 8% too heavy.", "The remaining notes are on the crystal's structure and ground state.", "The crystal lies 18 meV per atom above another structure of this formula, one built by analogy with a form of CsPbPO₄, in space group Pnma."], "on_the_method": {"known_error": "We have no test on bands as narrow as its holes', whose masses depend strongly on the functional, and whose real carriers often hop as small polarons."}}, "run_times": {"this_property": ["r²SCAN single point with band energies, 6 runs (14 atoms, 36 k-points): from 9 s (bands at 256 k-points) to 24 s (bands at 320 k-points) on 16 vCPUs, summing to 81 s.", "r²SCAN single point with band energies (14 atoms, 36 k-points, bands at 2 k-points): 12 s on 4 vCPUs (AMD EPYC).", "BoltzTraP2, band interpolation and Boltzmann transport (14 atoms, 4 bands, 699 irreducible k-points): 28 s on 4 vCPUs (AMD EPYC).", "Together these used 24 vCPU-minutes."]}}